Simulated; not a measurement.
{"formula": "KLiHgS2", "space_group": "I-4m2", "property": "relaxed structure and formation energy", "method": {"name": "r²SCAN", "program": "our DFT code", "known_error": "On compounds other than oxides and halides in our tests, it missed measured formation enthalpies by 0.06 eV per atom and volumes by 1.6% on average. Its competing phases and elements may have used any of our builds. Put on one zero, their energies agreed within 0.13 meV per atom in nine of ten, but about one magnetic run in fifty ended in another state."}, "notes": ["A learned potential took the relaxation's first steps, and DFT finished it. No distortion of lower symmetry was looked for, except any that an order of spins or orbitals brings, so the crystal may be unstable against one.", "The values with spin–orbit coupling rest on a further run, with no atom moved. All the others leave it out. In our tests on six compounds, our DFT code and VASP differed by 0.01 eV per atom on average in the coupling's effect on the formation energy.", "The hull is built from a list of measured and predicted phases of these elements, in the same method. Most of those were relaxed by a learned potential and then loosely by DFT, which in a few left the potential's cell as it was.", "Our list of phases has no other structure of this formula, so none was compared.", "The gap in r²SCAN is typically 20 to 30% too narrow, by our tests."], "values": {"formation_energy_eV_per_atom": -0.997, "energy_above_hull_meV_per_atom": 23, "cohesive_energy_eV_per_atom": 2.76, "band_gap_eV": 1.43, "gap_is_direct": true, "least_direct_gap_eV": 1.43, "density_g_per_cm3": 4.42, "volume_Å3_per_atom": 23.37, "magnetic_order": "none", "formation_energy_with_spin_orbit_eV_per_atom": -1.007, "band_gap_with_spin_orbit_eV": 1.42, "least_direct_gap_with_spin_orbit_eV": 1.42, "dimensions_of_bonding": 3, "is_polar": false, "nearest_neighbours_Å": {"Hg–S": 2.57, "Li–S": 2.57, "K–S": 3.48}, "neighbours": {"K": "8 S at 3.48 Å [KS₈ cube]", "Li": "4 S at 2.57 Å and 4 Hg at 2.93 Å [LiS₄ tetrahedron]", "Hg": "4 S at 2.57 Å and 4 Li at 2.93 Å [HgS₄ tetrahedron]", "S": "2 Li at 2.57 Å, 2 Hg at 2.57 Å and 4 K at 3.48 Å"}, "shortest_distances_of_other_pairs_Å": {"K–Li": 3.98, "K–Hg": 3.98}, "lowest_mixture_of_other_formulas": [{"formula": "K2Hg3S4", "space_group": "Pbcn", "share_of_atoms": 0.45, "formation_energy_eV_per_atom": -0.697, "structure_is_from": "the Materials Project"}, {"formula": "Li2S", "space_group": "Fm-3m", "share_of_atoms": 0.3, "formation_energy_eV_per_atom": -1.511, "structure_is_from": "the Materials Project"}, {"formula": "K2HgS2", "space_group": "Pbcm", "share_of_atoms": 0.25, "formation_energy_eV_per_atom": -1.011, "structure_is_from": "the Materials Project"}], "energy_above_that_mixture_meV_per_atom": 23}, "structure": {"cell": {"a": 4.151, "c": 13.565}, "sites": [["K", "2a", 0, 0, 0], ["Li", "2c", 0, 0.5, 0.25], ["Hg", "2d", 0, 0.5, 0.75], ["S", "4e", 0, 0, 0.3615]], "relaxed_in": "r²SCAN", "before_relaxation": {"source": "a calculated one, made by putting other elements into a structure from the Materials Project or the Crystallography Open Database and relaxing it with the learned potential PET-OMat", "space_group": "I-4m2", "cell": {"a": 4.191, "c": 13.837}, "sites": [["K", "2a", 0, 0, 0], ["Li", "2c", 0, 0.5, 0.25], ["Hg", "2d", 0, 0.5, 0.75], ["S", "4e", 0, 0, 0.3605]]}}, "notes_on_the_results": {"notes": ["Through its 4 S, Li shares edges with 4 Hg, and corners with 4 Li (Li–S–Li 108°). Through its 4 S, Hg shares edges with 4 Li, and corners with 4 Hg (Hg–S–Hg 108°). That count leaves out K.", "The formation energy is relative to bcc K, bcc Li, solid Hg and orthorhombic S₈.", "No moments survive from a start with parallel spins.", "The band gap is direct, at Γ."]}, "run_times": {"relaxation_and_ground_state": ["Our DFT code, r²SCAN single point, 3 runs (5 atoms): from 6 s (75 k-points) to 11 s (400 k-points) on 4 vCPUs (Intel Xeon), summing to 28 s.", "Our DFT code, r²SCAN relaxation (5 atoms, 72 k-points, 4 steps): 9 s on 4 vCPUs (Intel Xeon).", "Our DFT code, r²SCAN single point with band energies, 2 runs (5 atoms, 72 k-points): 7 s (bands at 3 k-points) and 11 s (bands at 60 k-points) on 4 vCPUs (Intel Xeon).", "Our DFT code, r²SCAN+SOC single point with band energies (5 atoms, 75 k-points, bands at 7 k-points): 11 s on 4 vCPUs (Intel Xeon).", "Together these used 4.4 vCPU-minutes."]}}